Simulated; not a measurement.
{"material": "amorphous Ta₆₄Si₃₆ oxide", "nominal_atomic_percent": {"O": 69.88, "Si": 10.84, "Ta": 19.28}, "how_its_cells_were_made": "The learned potential PET-MAD-S 1.6 cooled 6 melts of about 102 atoms (starting temperature 4300 to 4500 K) at 95 to 99 K/ps, with its pressure corrected to DFT's, to 45% of their starting temperature, and then to 300 K in a few ps. VASP, in r²SCAN+rVV10 without spin, then relaxed each glass's atoms and volume at 0 K. Springs kept the hot anions from pairing. So fast a quench leaves more disorder than a real glass has, and the composition may really crystallise or unmix.", "cell": "Number 6 of 6. One cell's values scatter about the glass's.", "atoms_in_the_cell": {"O": 72, "Si": 11, "Ta": 20}, "structure": {"method": "A learned potential's quench, last relaxed in r²SCAN+rVV10 by our DFT code.", "cubic_cell_side_angstrom": 11.637, "positions_angstrom": {"O": [[1.85, 3.28, 9.94], [3.76, 2.52, 0.81], [0.25, 9.46, 10.86], [0.14, 7.55, 2.91], [0.6, 1.97, 7.08], [5.39, 3.28, 6.57], [5.17, 3.8, 10.68], [7.6, 3.17, 0.2], [1.03, 10.97, 8.84], [2.29, 11.27, 6.57], [10.19, 5.92, 8.0], [5.25, 11.05, 7.06], [5.76, 8.78, 8.22], [0.7, 2.37, 1.01], [1.17, 5.91, 7.24], [10.83, 1.29, 4.45], [2.08, 4.86, 0.83], [0.34, 0.35, 11.21], [6.21, 1.16, 5.01], [5.71, 11.05, 9.68], [8.37, 1.1, 3.5], [8.82, 5.26, 2.56], [5.01, 7.08, 11.11], [7.19, 5.57, 10.1], [8.46, 9.21, 5.53], [5.45, 9.58, 0.34], [7.87, 9.55, 10.29], [5.43, 6.02, 8.21], [7.84, 4.36, 7.21], [7.53, 3.35, 4.7], [3.18, 2.12, 5.32], [9.96, 4.47, 0.46], [1.15, 7.25, 0.46], [8.66, 5.66, 5.14], [10.0, 2.02, 11.36], [5.87, 0.96, 0.42], [9.92, 7.51, 10.69], [6.33, 7.84, 6.0], [9.63, 1.58, 7.98], [3.98, 1.48, 7.93], [9.84, 3.33, 5.9], [10.17, 11.0, 9.55], [2.6, 3.72, 7.24], [7.1, 1.37, 7.91], [7.85, 10.49, 7.81], [11.57, 4.97, 2.48], [5.33, 4.78, 1.46], [7.97, 10.35, 0.97], [6.24, 2.46, 2.6], [10.14, 8.83, 1.36], [10.55, 0.59, 1.88], [7.22, 7.65, 0.75], [0.54, 9.16, 6.48], [9.93, 2.96, 2.65], [3.49, 10.05, 8.85], [9.01, 7.64, 3.37], [4.08, 5.91, 5.94], [10.32, 11.31, 6.36], [10.61, 9.67, 3.87], [10.83, 7.39, 5.49], [9.82, 8.6, 7.51], [4.36, 4.24, 3.96], [3.31, 5.65, 9.42], [6.61, 6.21, 3.6], [4.87, 7.54, 2.01], [0.56, 5.8, 9.84], [7.89, 7.1, 8.18], [0.83, 8.18, 8.73], [9.15, 3.89, 9.72], [3.26, 8.37, 6.97], [7.91, 0.65, 10.46], [2.87, 6.23, 3.02]], "Si": [[11.17, 1.31, 0.56], [0.04, 10.86, 10.1], [7.07, 2.0, 3.91], [10.38, 8.4, 2.88], [9.92, 1.43, 3.13], [9.1, 3.37, 11.24], [8.47, 4.17, 5.71], [5.6, 8.02, 0.67], [5.05, 10.24, 8.48], [10.1, 4.44, 2.06], [8.24, 6.26, 3.68]], "Ta": [[5.78, 2.82, 0.76], [4.84, 7.33, 6.98], [4.89, 5.79, 2.88], [7.74, 8.69, 7.22], [5.33, 5.56, 10.06], [8.62, 0.22, 8.84], [1.97, 9.71, 7.71], [6.65, 11.01, 11.36], [10.59, 1.61, 6.34], [1.84, 4.88, 8.76], [3.94, 4.01, 5.78], [1.27, 6.28, 2.08], [5.68, 1.26, 6.85], [11.38, 7.19, 7.19], [8.63, 8.73, 0.13], [10.33, 9.53, 5.74], [8.51, 5.35, 8.64], [0.14, 7.59, 10.53], [2.46, 1.49, 6.88], [2.17, 3.18, 0.17]]}}, "density": {"method": "The volume that VASP's r²SCAN+rVV10 gave after the learned potential's quench.", "known_error": "It was 4% from the measured density (root mean square) in 45 oxide glasses and dense films.", "g_per_cm3": 5.35}, "thermal_conductivity": {"method": "Calculated by the harmonic theory of Allen and Feldman, in r²SCAN+rVV10 without spin, by our plane-wave PAW DFT code. That relaxed the cell's atoms again at its volume, to 0.003 eV/Å, and found its force constants by perturbation theory, at 500 eV and Γ. They were interpolated to 4×4×4 wavevectors, with the long-ranged forces of the Born charges. A mode's diffusivity sums its couplings to the others by the heat flux, and we gave that sum's delta function a Gaussian's standard deviation of 1.2 meV, which is four spacings of the lower half of the modes. The modes have Bose–Einstein statistics, and the structure is frozen at every temperature. Anharmonicity, the long free paths of sound waves, any electrons' heat and a film's interfaces are left out.", "known_error": "It usually reads low, and it failed its check on films. For about 55 bulk oxide glasses at room temperature, it gave a median 0.8 of the measured value, and 0.65 to 1.1 for eight in ten. About a quarter of those were measured as diffusivities, which we multiplied by our own heat capacities. For 19 oxide and nitride films the median was 0.8 too, but that range was 0.5 to 1.6, and it predicted the changes between one laboratory's films no better than assuming none. In–Zn and In–Ga–Zn oxides read 0.45 to 0.75, and no oxide of Hf or Zr could be checked. Other temperatures are nearly unchecked, and the cold values can be much lower still, as Si₃N₄'s was at 100 K.", "cautions": ["Some of these results are doubtful; see the notes after them."], "at_300_k_w_per_m_k": 0.569, "along_x_y_and_z_at_300_k_w_per_m_k": [0.632, 0.559, 0.515], "by_temperature_w_per_m_k": {"100 K": 0.31, "150 K": 0.407, "200 K": 0.476, "250 K": 0.528, "300 K": 0.569, "400 K": 0.625, "500 K": 0.66, "600 K": 0.683}, "notes_on_the_results": {"cautions": ["In this cell, some interpolated modes away from Γ are imaginary, and are left out."]}}, "dielectric_response": {"method": "Perturbation theory in r²SCAN+rVV10 by our DFT code, on a shifted 2×2×2 mesh, with the ions' part from the harmonic modes at Γ. One soft mode can dominate that part in a cell.", "known_error": "These weren't themselves checked against measurements. In 356 oxide cells both constants were a median 2% above those of a method in VASP, whose static constant erred by about 25% against measured oxides. That one was 1.6 to 1.8 times too high for five of nine films with much La or Zr, and only 0.4 to 0.6 of the four highest measured constants, those of Nb₂O₅, SrTa₂O₆, LaLuO₃ and a bismuth borate.", "electronic_dielectric_constant": 3.25, "static_dielectric_constant": 11.1, "mean_born_charges_e": {"O": -2.13, "Si": 3.77, "Ta": 5.6}}, "run_times": ["r²SCAN+rVV10 relaxation, perturbation theory with a field and Allen–Feldman sums in our DFT code (103 atoms): 574 s on 16 vCPUs (AMD EPYC)."]}